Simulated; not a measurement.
{"formula": "Ca2Ge", "space_group": "Pnma", "property": "the band gap in LAK, TASK, mTASK or HLE17, semilocal stand-ins for a hybrid", "method": {"name": "a meta-GGA made for gaps, starting from the crystal as relaxed in r²SCAN", "program": "VASP 6.6.1", "settings": {"functional": "TASK"}, "run_in": "TASK", "in_general": "Each meta-GGA is self-consistent on the ground state's structure and magnetic order, without spin–orbit coupling. In our tests against measured gaps, mean errors for s–p semiconductors and wide-gap insulators were: TASK +0.1 and −0.5 eV, mTASK +0.4 and +0.5, LAK −0.2 and −2.4, HLE17 −0.3 and −1.7, and r²SCAN −0.6 and −2.5. All were low for oxides with empty d shells, and TASK averaged −0.7 in oxides and fluorides. VASP gives the levels, and our own scripts find the band edges. Any check in GPAW calls Libxc through a wrapper of our own for LAK and HLE17, and makes some of its PAW files afresh.", "caveats": ["This is the usual orthorhombic Ca₂Ge. A hexagonal structure has also been reported, whose bonds are implausible."]}, "structure": {"cell": {"a": 7.654, "b": 4.832, "c": 9.015}, "sites": [["Ca", "4c", 0.0188, 0.25, 0.1768], ["Ca", "4c", 0.1531, 0.25, 0.5757], ["Ge", "4c", 0.2536, 0.25, 0.8966]], "relaxed_in": "r²SCAN", "starting_structure": "a calculated one from the Materials Project"}, "values": {"band_gap_in_TASK_in_eV": 1.15, "excess_of_the_least_direct_gap_over_the_band_gap_in_TASK_in_eV": 0}, "notes_on_the_results": {"notes": ["Band gap in TASK, by VASP, on the structure that r²SCAN gave: 1.15 eV, direct, at Γ.", "Band gap in r²SCAN itself, by our DFT code in the ground state: 0.60 eV, direct, at Γ."]}, "run_times": {"this_calculation": ["VASP, TASK ground state and band-edge search (12 atoms, 60 k-points): 9.3 min on 16 vCPUs (Intel Xeon)."]}}